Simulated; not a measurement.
{"formula": "Gd(BF4)3", "space_group": "P6_3/m", "property": "band gap", "method": {"name": "HSE06, without phonons or spin–orbit coupling", "program": "dft", "known_error": "In our tests on 19 halides to which it gave over 6 eV, HSE06 was 2 eV narrower than the measured gap on average."}, "notes": ["The least direct gap is taken within one spin.", "HSE06 with spin–orbit coupling isn't set up here for magnets.", "The remaining notes are on the crystal's structure and ground state.", "r²SCAN can choose the wrong magnetic order, or give one to a crystal that really has none."], "caution": "The crystal's structure or ground state is in some doubt; see the notes after the results.", "structure": {"cell": {"a": 8.941, "c": 5.665}, "sites": [["Gd", "2c", "1/3", "2/3", 0.25], ["B", "6h", 0.3835, 0.0921, 0.25], ["F", "6h", 0.0307, 0.4722, 0.25], ["F", "6h", 0.2126, 0.0182, 0.25], ["F", "12i", 0.2006, 0.7403, 0.5485]], "relaxed_in": "r²SCAN", "starting_structure": "a guess, made by putting other elements into another crystal's structure, and relaxing or resizing it with learned potentials"}, "values": {"band_gap_eV": 8.94, "gap_type": "between opposite spins", "valence_top_at": "L", "conduction_bottom_at": "Γ", "least_direct_gap_eV": 8.96, "least_direct_gap_at": "L", "band_gap_with_spin_orbit_eV": null}, "ground_state": {"method": "r²SCAN", "program": "dft", "energy_above_hull_meV_per_atom": 0, "band_gap_eV": 5.53, "magnetic_order": "ferromagnetic", "kind_of_order_is_decided_in_this_method": false}, "notes_on_the_results": {"notes": ["The valence top is in the majority spin, and the conduction bottom in the other.", "The remaining notes are on the crystal's structure and ground state.", "The magnetic order is undecided, since the lowest states are too close to rank with confidence."]}, "run_times": {"this_property": ["HSE06 single point with band energies (32 atoms, 36 k-points, bands at 2 k-points, spin-polarised): 1.9 min on 16 vCPUs (Intel Xeon)."]}}